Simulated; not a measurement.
{"formula": "Sr2GaSi2", "space_group": "C2/m", "property": "electric field gradients and quadrupole couplings", "method": {"name": "r²SCAN", "program": "dft", "known_error": "In our tests on 74 crystals, 83 quadrupole couplings of various elements lay typically 10% from the measured ones, and within 25% four times in five, though small ones can be far off."}, "notes": ["The gradients are for atoms at rest. Vzz is the tensor's principal value of largest size. A coupling is the size of eQVzz/h, for the isotope's tabulated quadrupole moment Q (Stone, IAEA, INDC(NDS)-0833, 2021). A site's number counts its element's sites in the structure's order."], "caution": "Some of these results are doubtful; see the notes after them.", "structure": {"cell": {"a": 11.762, "b": 4.431, "c": 10.796, "beta": 114.38}, "sites": [["Sr", "4i", 0.1105, 0, 0.4085], ["Sr", "4i", 0.2811, 0, 0.8475], ["Ga", "4i", 0.4505, 0, 0.1889], ["Si", "4i", 0.0379, 0, 0.9159], ["Si", "4i", 0.4017, 0, 0.3913]], "relaxed_in": "r²SCAN", "starting_structure": "a calculated one from the Alexandria database"}, "values": {"sites": {"Sr1": {"Vzz_1e21_V_per_m2": -3.34, "asymmetry": 0.9, "isotope": "87Sr", "quadrupole_coupling_size_MHz": 24.6, "highest_NQR_line_MHz": 3.83}, "Sr2": {"Vzz_1e21_V_per_m2": 1.14, "asymmetry": 0.47, "isotope": "87Sr", "quadrupole_coupling_size_MHz": 8.43, "highest_NQR_line_MHz": 1.38}, "Ga": {"Vzz_1e21_V_per_m2": 2.99, "asymmetry": 0.59, "Vzz_axis": "along b", "isotope": "69Ga", "quadrupole_coupling_size_MHz": 12.4, "highest_NQR_line_MHz": 6.54}, "Si1": {"Vzz_1e21_V_per_m2": 2.06, "asymmetry": 0.41}, "Si2": {"Vzz_1e21_V_per_m2": 3.36, "asymmetry": 0.99}}}, "ground_state": {"method": "r²SCAN", "program": "dft", "energy_above_hull_meV_per_atom": 70, "magnetic_order": "none"}, "notes_on_the_results": {"notes": ["By Löwdin's projections, Ga's p orbital along the axis of Vzz holds 0.70 electrons, and the two across it 0.83 each on average. These counts move charge from anions to cations, so they compare only between sites with like neighbours, and to about 0.03 electron. In our tests an imbalance of under 0.2 electron followed the gradient poorly.", "At Sr1, Sr2, Si1 and Si2, a coarser mesh of k-points may change the gradient by up to a quarter, or by 0.04 × 10²¹ V/m² where it is small.", "Where the asymmetry is near 1, Vzz's sign and axis say little."]}, "run_times": {"this_property": ["r²SCAN single point with electric field gradients, 2 runs (10 atoms): 22 s (800 k-points) and 31 s (1,680 k-points) on 16 vCPUs (AMD EPYC).", "r²SCAN single point (10 atoms, 400 k-points): 13 s on 16 vCPUs (AMD EPYC).", "Together these used 18 vCPU-minutes."]}}